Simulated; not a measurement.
{"formula": "Zr2CoIrAs2", "space_group": "Pm", "property": "refractive index and optical absorption", "method": {"name": "r²SCAN by independent particles, moved to HSE06's gap, without excitons, local fields, phonons or spin–orbit coupling", "program": "dft", "known_error": "In our tests on 54 crystals with direct gaps over 1.2 eV, it missed the refractive index measured below the gap by 3% on average, while Abbe numbers were about a quarter too high, and absorption near the edge was often only half the measured."}, "notes": ["If p, d or f levels of Ir form a band edge, spin–orbit coupling mixes them, which can brighten a weak or forbidden transition, though not one that parity forbids, and can shrink the spread between polarisations.", "The onsets share the error of HSE06's gap. In our tests on eight compounds of Cr, Fe, Co or Ni without moments, HSE06's gap was always wider than the measured one, by 0.5 to 2.3 eV, about as much as it lay above plain r²SCAN's.", "Coordinates of k are in the reciprocal axes of the conventional cell.", "The remaining notes are on the crystal's structure and ground state.", "r²SCAN puts the magnetic metals Cr, Fe and Co too low in energy beside many of their compounds, so one that has been made can seem unstable, most of all where that element is among its competing phases.", "The gap in r²SCAN is typically 20 to 30% too narrow, by our tests."], "caution": "Some of these results are doubtful; see the notes after them.", "values": {"refractive_index_at_long_wavelengths": 3.93, "electronic_permittivity": 15.4, "refractive_index_at_589_nm": 4.88, "refractive_index_at_589_nm_by_polarisation": {"along a": 4.81, "along b": 4.82, "perpendicular to the ab plane": 4.99}, "birefringence_at_long_wavelengths": 0.023, "birefringence_at_589_nm": 0.177, "abbe_number": null, "onset_of_direct_absorption_at_1_per_μm_eV": 1.87, "onset_above_band_gap_eV": 0.33, "onset_of_direct_absorption_at_10_per_μm_eV": 2.38, "direct_absorption_at_589_nm_per_μm": 4.2, "efficiency_of_an_ideal_solar_cell_0.5_μm_thick_by_direct_absorption_percent": 20.3}, "structure": {"cell": {"a": 7.327, "b": 4.216, "c": 13.997, "beta": 99.78}, "sites": [["Zr", "1a", 0, 0, 0], ["Zr", "1a", 0.2387, 0, 0.7501], ["Zr", "1a", 0.488, 0, 0.5035], ["Zr", "1a", 0.7461, 0, 0.2418], ["Zr", "1b", 0.0097, 0.5, 0.5059], ["Zr", "1b", 0.2449, 0.5, 0.2415], ["Zr", "1b", 0.5029, 0.5, 0.0057], ["Zr", "1b", 0.7641, 0.5, 0.7584], ["Co", "1a", 0.1851, 0, 0.5663], ["Co", "1a", 0.6884, 0, 0.0604], ["Co", "1a", 0.9402, 0, 0.8173], ["Co", "1b", 0.1855, 0.5, 0.0595], ["Ir", "1a", 0.4343, 0, 0.3108], ["Ir", "1b", 0.4382, 0.5, 0.8157], ["Ir", "1b", 0.6881, 0.5, 0.5671], ["Ir", "1b", 0.9361, 0.5, 0.3122], ["As", "1a", 0.1237, 0, 0.3805], ["As", "1a", 0.3707, 0, 0.1182], ["As", "1a", 0.6345, 0, 0.8802], ["As", "1a", 0.882, 0, 0.631], ["As", "1b", 0.1217, 0.5, 0.8798], ["As", "1b", 0.3674, 0.5, 0.6269], ["As", "1b", 0.6239, 0.5, 0.3766], ["As", "1b", 0.8737, 0.5, 0.1184]], "relaxed_in": "r²SCAN", "starting_structure": "a calculated one from the Open Quantum Materials Database"}, "ground_state": {"method": "r²SCAN", "program": "dft", "energy_above_hull_meV_per_atom": 25, "magnetic_order": "none"}, "notes_on_the_results": {"notes": ["Every transition is moved up by 0.36 eV, which makes the least direct gap 1.73 eV, as in HSE06. The band gap in HSE06 is 1.54 eV, and without phonons nothing is absorbed between the two.", "The transition across r²SCAN's least direct gap, at the zone-boundary point k = (0.5, 0.5, −0.5), is forbidden or nearly so: its Kane energy 2|p|²/m is under 0.01 eV. The first transition at that point whose mean Kane energy is 1 eV or more lies 1.12 eV higher.", "Some polarisation reaches 1 per μm at 1.85 eV, and at 1.98 eV all of them do, a spread of 0.13 eV. The first polarisation lies along b and the last nearly perpendicular to the ab plane, 90° apart.", "Up to 9 eV, the mean ε₂, smoothed by 0.1 eV, has peaks of 25 at 3.0 eV and 24 at 3.8 eV.", "Light of 589 nm lies above the direct gap, so the index there is the real part of a complex one, which we haven't tested and which can change fast with the wavelength. The mean index rises by 0.8937 from 656 to 486 nm, for an Abbe number of 4.3, which doesn't count, since the crystal absorbs at or near those wavelengths.", "Sunlight (AM1.5G) offers 27.8 mA/cm² above the band gap of 1.54 eV, of which a film 500 nm thick on a mirror, with no reflection at its front, absorbs 18.0 by direct transitions. With only the radiative loss of a perfect absorber with that gap, a film's efficiency would be 20.3%.", "Spin–orbit coupling, which is left out, narrows the least direct gap by 0.10 eV, and may move the onsets by as much."]}, "run_times": {"this_property": ["HSE06 single point with band energies (24 atoms, 40 k-points, bands at 6 k-points): 1.7 min on 32 vCPUs (AMD EPYC).", "r²SCAN single point with independent-particle optics (24 atoms, 40 k-points, 341 bands, k·p interpolation between the k-points): 4.7 min on 4 vCPUs (AMD EPYC).", "r²SCAN single point with independent-particle optics (24 atoms, 40 k-points, 1 k-point for the optics, 113 empty bands): 3.0 min on 4 vCPUs (AMD EPYC).", "Together these used 86 vCPU-minutes."]}}